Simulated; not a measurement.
{"formula": "Pt6CuGa", "space_group": "Fm-3m", "property": "phonon-limited electrical resistivity", "method": {"name": "Harmonic phonons and their coupling to the electrons by linear response in r²SCAN, without spin–orbit coupling, and then the Boltzmann equation, whose result our own script scales to the converged plasma energy", "program": "dft", "known_error": "In our tests it gave 0.35 to 1.6 times the measured resistivities of 37 compounds, and typically 0.85 times."}, "notes": ["The mesh of phonons stands for a supercell 13 Å wide. The electrons' smearing of 0.4 eV, with which the phonons were calculated, can hide a weak charge-density wave. For the sums over the Fermi surface, the phonons and their coupling were interpolated onto a much denser mesh.", "In our tests on 20 superconductors, λ in r²SCAN was typically 1.5 times the value inferred from experiment."], "caution": "Some of these results are doubtful; see the notes after them.", "values": {"resistivity_300K_microohm_cm": 34, "resistivity_rise_300K_percent_per_K": 0.35, "resistivity_77K_microohm_cm": 7.0, "resistivity_of_8nm_wire_along_best_of_three_axes_300K_microohm_cm": 45, "current_weighted_mean_free_path_300K_nm": 2.8, "drude_lifetime_300K_fs": 6.2, "electronic_thermal_conductivity_by_wiedemann_franz_300K_W_per_m_K": 21, "plasma_energy_eV": 4.8, "root_mean_square_fermi_speed_1e6_m_per_s": 0.34, "states_of_both_spins_at_fermi_level_per_eV_per_atom": 1.13, "electron_phonon_coupling_lambda": 0.69, "transport_electron_phonon_coupling": 0.74, "phonon_energy_below_which_half_of_the_transport_coupling_lies_meV": 11, "phonon_energy_below_which_half_of_the_resistivity_at_77K_lies_meV": 9.6}, "structure": {"cell": {"a": 7.777}, "sites": [["Pt", "24d", 0, 0.25, 0.25], ["Cu", "4a", 0, 0, 0], ["Ga", "4b", 0.5, 0.5, 0.5]], "relaxed_in": "r²SCAN", "starting_structure": "a calculated one, made by putting other elements into a structure from the Materials Project or the Crystallography Open Database and relaxing it with the learned potential PET-OMat"}, "ground_state": {"method": "r²SCAN", "program": "dft", "energy_above_hull_meV_per_atom": 35, "magnetic_order": "none"}, "notes_on_the_results": {"notes": ["The density of states is averaged over much less than 0.1 eV, and a mean over that range differs from it.", "In μΩ cm, the resistivity is 1207 times the transport coupling, λ_tr, over the square of the plasma energy in eV, times 0.98 for how fully 300 K excites the phonons, and times 0.90 for the rest: the current favours the states that scatter least, and the bands change within kT of the Fermi level. The rise with temperature and the value at 77 K are by Ziman's formula, which at 77 K lay 10 to 80% above the full Boltzmann equation in our tests.", "The mean free path is so short that a real crystal's resistivity would begin to saturate, below the value given. The wire is a square one along an edge of the cubic cell, whose walls scatter every electron diffusely. Wires in other directions may differ: in our two tests on cubic metals, they gave up to 7% more in NiAl, and about twice as much in ReO₃.", "The mean free path isn't scaled to the converged plasma energy, and its convergence with the mesh for the Fermi surface wasn't checked. With an eighth of the points on the mesh for the Fermi surface, the resistivity comes out 2% lower, and the wire's differs by 1%. The full mesh's density of states is within 3% of the converged one. The phonons' own mesh wasn't refined. At q = (0.5, 0.5, 0.5) in the reciprocal axes of the cell that is given, where a distortion would double the primitive cell, the phonons are merely interpolated, so an instability there could be missed.", "The Fermi level lies on a narrow peak, where the density of states is 30% above its mean over about 0.2 eV either way. The smeared phonons don't feel that peak, and scattering would wash it out, so λ may be too high. Spin fluctuations are left out, and if they are strong here they would add to the resistivity. Spin–orbit coupling is left out, which may matter with Pt."]}, "run_times": {"this_property": ["r²SCAN single point, 2 runs (8 atoms): 7 s (5×5×5 k-mesh) and 11 s (9×9×9 k-mesh) on 4 vCPUs (Intel Xeon).", "r²SCAN relaxation (8 atoms, 7×7×7 k-mesh, 3 steps): 8 s on 4 vCPUs (Intel Xeon).", "r²SCAN DFPT electron–phonon coupling with its ground state, Boltzmann resistivity and Eliashberg equations (8 atoms, 128 k-points, 16-point q-mesh, 3,456-point fine k- and q-mesh): 28 min on 16 vCPUs (Intel Xeon).", "Together these used 7.4 vCPU-hours."]}}